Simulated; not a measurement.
{"formula": "LiPtI4", "space_group": "P2_1/c", "property": "orbital make-up of the electronic states", "method": {"name": "r²SCAN+rVV10, with Löwdin's projections of the states", "program": "our DFT code", "known_error": "In our tests on 61 crystals, our DFT code and VASP agreed within 0.05 eV on a centre and 1 point on a share nine times in ten, but another choice of orbitals often changes a share by 10 to 60% of itself, and typically moves a centre by 0.1 eV, or by 0.3 for an early metal's d and 0.7 for a metal's p."}, "notes": ["Our DFT code projects the states on free atoms' orbitals, made orthogonal by Löwdin's method, and our own script averages over energy, so counts and shares are approximate.", "A shell's centre is the mean energy of the middle 80% of its filled states, over all its element's atoms, and its marks are the means around their 10% and 90% points. Its count includes its share of the bonds, so a formally empty shell has one too.", "Energies are from the valence-band top, and states are counted down to −12 eV, or −17 for I 5p. A shell may have gaps between its marks, so its centre is a mean and needn't be a level. Weight in a distant band can pull a mark far out, and the centre too.", "The shares of the highest filled and the lowest empty state are means over any states that are degenerate with them. Those within 0.3 eV can differ, since a flatter band nearby can outweigh that state.", "The rest of the states lies in shells that aren't named, such as most elements' outer s, or in no orbital, as between the atoms. Most metals' empty p shells aren't projected on, so their neighbours' counts and shares take in part of that weight.", "These states are calculated without spin–orbit coupling, which would split I 5p and Pt 5d.", "The remaining notes are on the crystal's structure and ground state.", "Without a U, the gap in r²SCAN+rVV10 of a compound with moments on an open d shell can be several times too narrow.", "The magnetic orders were compared without spin–orbit coupling, which is strong on Pt, and can change which is lowest.", "r²SCAN+rVV10 can choose the wrong magnetic order, or give one to a crystal that really has none."], "caution": "The crystal's structure or ground state is in some doubt; see the notes after the results.", "values": {"filled_shells": {"Pt 5d": {"electrons_per_atom": 8.7, "centre_eV": -3.38, "lower_mark_eV": -4.9, "upper_mark_eV": -1.3}, "I 5p": {"electrons_per_atom": 5.2, "centre_eV": -2.56, "lower_mark_eV": -4.9, "upper_mark_eV": -0.8}}, "shares_within_0.3_eV_of_the_valence_band_top_percent": {"I 5p": 67, "Pt 5d": 30, "the rest": 4}, "shares_within_0.3_eV_of_the_conduction_band_bottom_percent": {"I 5p": 57, "Pt 5d": 39, "the rest": 4}, "shares_of_the_highest_filled_state_percent": {"I 5p": 68, "Pt 5d": 28, "the rest": 4}, "shares_of_the_lowest_empty_state_percent": {"I 5p": 53, "Pt 5d": 42, "the rest": 5}}, "structure": {"cell": {"a": 7.02, "b": 4.122, "c": 13.221, "beta": 101.76}, "sites": [["Li", "2a", 0, 0, 0], ["Pt", "2d", 0.5, 0, 0.5], ["I", "4e", 0.1459, 0.0013, 0.3772], ["I", "4e", 0.3879, 0.0497, 0.1206]], "relaxed_in": "r²SCAN+rVV10", "starting_structure": "a calculated one from the Alexandria database"}, "ground_state": {"method": "r²SCAN+rVV10", "program": "our DFT code", "energy_above_hull_meV_per_atom": 53, "magnetic_order": "antiferromagnetic"}, "notes_on_the_results": {"notes": ["The remaining notes are on the crystal's structure and ground state.", "In its magnetic order, a distortion shifts atoms by up to 0.01 Å, which is averaged out in the structure that is given.", "The ground state's band edges weren't searched for again with spin–orbit coupling, so its gap with that may be too wide."]}, "run_times": {"this_property": ["Our DFT code, r²SCAN+rVV10 single point with density of states (48 atoms, 36 k-points, 175-point k-mesh for the density of states, spin-polarised): 38 min on 16 vCPUs (Intel Xeon)."]}}